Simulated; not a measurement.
{"formula": "KV5S8", "space_group": "Cm", "property": "electric field gradients and quadrupole couplings", "method": {"name": "r²SCAN", "program": "dft", "known_error": "In our tests on 74 crystals, none a known magnet or with a U, 83 quadrupole couplings lay typically 10% from the measured ones, but small ones can be far off, and in four salts with nearly degenerate d orbitals Fe's Mössbauer splittings were mostly 1.6 to 3 times too large."}, "notes": ["The gradients are for atoms at rest. Vzz is the tensor's principal value of largest size. A coupling is the size of eQVzz/h, for the isotope's tabulated quadrupole moment Q (Stone, IAEA, INDC(NDS)-0833, 2021). A site's number counts its element's sites in the structure's order.", "The gradients are those of the magnetic state, whose order, uneven filling of the orbitals or slight distortion can give a site a gradient or an asymmetry that the structure's symmetry forbids. Where it makes a site's atoms differ, the largest is given. An NQR line leaves out the hyperfine field of that order, which would split it.", "The remaining notes are on the crystal's structure and ground state.", "r²SCAN can choose the wrong magnetic order, or give one to a crystal that really has none."], "caution": "Some of these results are doubtful; see the notes after them.", "values": {"sites": {"K": {"Vzz_1e21_V_per_m2": 1.68, "asymmetry": 0.83, "isotope": "39K", "quadrupole_coupling_size_MHz": 2.45, "highest_NQR_line_MHz": 1.36}, "V1": {"Vzz_1e21_V_per_m2": 2.81, "asymmetry": 0.34, "Vzz_axis": "towards a neighbouring S", "isotope": "51V", "quadrupole_coupling_size_MHz": 3.54, "highest_NQR_line_MHz": 0.749}, "V2": {"Vzz_1e21_V_per_m2": 2.96, "asymmetry": 0.28, "Vzz_axis": "at 20° to its shortest bond (to S)", "isotope": "51V", "quadrupole_coupling_size_MHz": 3.72, "highest_NQR_line_MHz": 0.79}, "V3": {"Vzz_1e21_V_per_m2": 3.05, "asymmetry": 0.41, "Vzz_axis": "towards a neighbouring S", "isotope": "51V", "quadrupole_coupling_size_MHz": 3.84, "highest_NQR_line_MHz": 0.809}, "V4": {"Vzz_1e21_V_per_m2": 2.52, "asymmetry": 0.46, "Vzz_axis": "at 30° to its shortest bond (to S)", "isotope": "51V", "quadrupole_coupling_size_MHz": 3.17, "highest_NQR_line_MHz": 0.664}, "V5": {"Vzz_1e21_V_per_m2": 4.76, "asymmetry": 0.95, "Vzz_axis": "at 53° to its shortest bond (to S)", "isotope": "51V", "quadrupole_coupling_size_MHz": 5.98, "highest_NQR_line_MHz": 1.16}, "S1": {"Vzz_1e21_V_per_m2": 2.9, "asymmetry": 0.44, "isotope": "33S", "quadrupole_coupling_size_MHz": 4.87, "highest_NQR_line_MHz": 2.51}, "S2": {"Vzz_1e21_V_per_m2": -3.09, "asymmetry": 0.17, "isotope": "33S", "quadrupole_coupling_size_MHz": 5.19, "highest_NQR_line_MHz": 2.61}, "S3": {"Vzz_1e21_V_per_m2": -3.2, "asymmetry": 0.14, "isotope": "33S", "quadrupole_coupling_size_MHz": 5.37, "highest_NQR_line_MHz": 2.69}, "S4": {"Vzz_1e21_V_per_m2": -2.07, "asymmetry": 0.44, "isotope": "33S", "quadrupole_coupling_size_MHz": 3.47, "highest_NQR_line_MHz": 1.79}, "S5": {"Vzz_1e21_V_per_m2": -3.16, "asymmetry": 0.36, "isotope": "33S", "quadrupole_coupling_size_MHz": 5.3, "highest_NQR_line_MHz": 2.7}, "S6": {"Vzz_1e21_V_per_m2": -3.12, "asymmetry": 0.13, "isotope": "33S", "quadrupole_coupling_size_MHz": 5.24, "highest_NQR_line_MHz": 2.63}, "S7": {"Vzz_1e21_V_per_m2": -2.54, "asymmetry": 0.34, "isotope": "33S", "quadrupole_coupling_size_MHz": 4.27, "highest_NQR_line_MHz": 2.18}, "S8": {"Vzz_1e21_V_per_m2": 3.97, "asymmetry": 0.06, "isotope": "33S", "quadrupole_coupling_size_MHz": 6.66, "highest_NQR_line_MHz": 3.33}}}, "structure": {"cell": {"a": 17.658, "b": 3.504, "c": 8.584, "beta": 105.26}, "sites": [["K", "2a", 0, 0, 0], ["V", "2a", 0.1521, 0, 0.4851], ["V", "2a", 0.2143, 0, 0.8561], ["V", "2a", 0.5082, 0, 0.4981], ["V", "2a", 0.792, 0, 0.1544], ["V", "2a", 0.8456, 0, 0.5263], ["S", "2a", 0.0771, 0, 0.6681], ["S", "2a", 0.2616, 0, 0.3439], ["S", "2a", 0.3403, 0, 0.0163], ["S", "2a", 0.4187, 0, 0.6813], ["S", "2a", 0.5866, 0, 0.3161], ["S", "2a", 0.6655, 0, 0.993], ["S", "2a", 0.7388, 0, 0.6634], ["S", "2a", 0.9266, 0, 0.3447]], "relaxed_in": "r²SCAN", "starting_structure": "a calculated one from the Materials Project"}, "ground_state": {"method": "r²SCAN", "program": "dft", "energy_above_hull_meV_per_atom": 0, "magnetic_order": "ferrimagnetic"}, "notes_on_the_results": {"notes": ["By Löwdin's projections, V2's d orbitals hold 3.71 electrons, and dxy + dx²−y² − (dxz + dyz)/2 − dz² is +0.22, with z along the axis of Vzz; V3's d orbitals hold 3.71 electrons, and dxy + dx²−y² − (dxz + dyz)/2 − dz² is +0.22, with z along the axis of Vzz; V5's d orbitals hold 3.65 electrons, and dxy + dx²−y² − (dxz + dyz)/2 − dz² is +0.34, with z along the axis of Vzz. These counts move charge from anions to cations, so they compare only between sites with like neighbours, and to about 0.03 electron. A positive imbalance makes Vzz more positive, but uneven p orbitals, which aren't counted, often outweigh it.", "Where the asymmetry is near 1, Vzz's sign and axis say little.", "The remaining notes are on the crystal's structure and ground state.", "The crystal's relaxation began in space group C2/m with 14 atoms in the primitive cell, and didn't keep that symmetry.", "Against the structure on which the magnetic orders were first compared, the lowest one's relaxation shifts atoms by up to 0.13 Å.", "Calculated moments can open a gap as narrow as this crystal's in one that is really a metal, as r²SCAN's do in TaSe₂, though a real gap may also be wider."]}, "run_times": {"this_property": ["r²SCAN single point with electric field gradients (14 atoms, 192 k-points, spin-polarised): 46 s on 16 vCPUs (AMD EPYC).", "r²SCAN single point (14 atoms, 192 k-points, spin-polarised): 56 s on 16 vCPUs (AMD EPYC).", "Together these used 27 vCPU-minutes."]}}